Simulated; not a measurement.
{"formula": "C7H9AuN4S2", "space_group": "P-1", "property": "orbital make-up of the electronic states", "method": {"name": "r²SCAN+rVV10, with Löwdin's projections of the states", "program": "our DFT code", "known_error": "In our tests on 61 crystals, our DFT code and VASP agreed within 0.05 eV on a centre and 1 point on a share nine times in ten, but another choice of orbitals often changes a share by 10 to 60% of itself, and typically moves a centre by 0.1 eV, or by 0.3 for an early metal's d and 0.7 for a metal's p."}, "notes": ["Our DFT code projects the states on free atoms' orbitals, made orthogonal by Löwdin's method, and our own script averages over energy, so counts and shares are approximate.", "A shell's centre is the mean energy of the middle 80% of its filled states, over all its element's atoms, and its marks are the means around their 10% and 90% points. Its count includes its share of the bonds, so a formally empty shell has one too.", "Energies are from the valence-band top, and states are counted down to −12 eV. A shell may have gaps between its marks, so its centre is a mean and needn't be a level. Weight in a distant band can pull a mark far out, and the centre too.", "The shares of the highest filled and the lowest empty state are means over any states that are degenerate with them. Those within 0.3 eV can differ, since a flatter band nearby can outweigh that state.", "These states are calculated without spin–orbit coupling, which would split Au 5d.", "The remaining notes are on the crystal's structure and ground state.", "In a crystal of molecules, the gap in r²SCAN+rVV10 was typically 35 to 45% narrower than by G₀W₀ in our tests.", "With spin–orbit coupling a gap in r²SCAN+rVV10 is usually too narrow, so it needn't be nearer the real one than the gap without."], "caution": "Some of these results are doubtful; see the notes after them.", "values": {"filled_shells": {"Au 5d": {"electrons_per_atom": 9.6, "centre_eV": -3.19, "lower_mark_eV": -5.2, "upper_mark_eV": -1.8}, "C 2p": {"electrons_per_atom": 2.6, "centre_eV": -6.04, "lower_mark_eV": -9.5, "upper_mark_eV": -2.7}, "N 2p": {"electrons_per_atom": 3.2, "centre_eV": -5.04, "lower_mark_eV": -8.9, "upper_mark_eV": -2.1}, "H 1s": {"electrons_per_atom": 0.6, "centre_eV": -6.95, "lower_mark_eV": -10.4, "upper_mark_eV": -4.7}, "S 3p": {"electrons_per_atom": 4.3, "centre_eV": -3.74, "lower_mark_eV": -7.8, "upper_mark_eV": -1.0}}, "shares_within_0.3_eV_of_the_valence_band_top_percent": {"Au 5d": 52, "S 3p": 24, "N 2p": 8, "C 2p": 1, "the rest": 16}, "shares_within_0.3_eV_of_the_conduction_band_bottom_percent": {"N 2p": 18, "C 2p": 16, "S 3p": 14, "Au 5d": 6, "H 1s": 1, "the rest": 45}, "shares_of_the_highest_filled_state_percent": {"Au 5d": 53, "S 3p": 23, "N 2p": 7, "C 2p": 1, "the rest": 16}, "shares_of_the_lowest_empty_state_percent": {"S 3p": 17, "N 2p": 15, "C 2p": 14, "Au 5d": 7, "H 1s": 1, "the rest": 46}}, "structure": {"cell": {"a": 6.115, "b": 8.101, "c": 11.398, "alpha": 77.13, "beta": 82.03, "gamma": 88.93}, "sites": [["Au", "1a", 0, 0, 0], ["Au", "1d", 0.5, 0, 0], ["C", "2i", 0.039, 0.3569, 0.839], ["C", "2i", 0.0601, 0.8035, 0.4728], ["C", "2i", 0.1722, 0.279, 0.3264], ["C", "2i", 0.3253, 0.3189, 0.4822], ["C", "2i", 0.3725, 0.9983, 0.7483], ["C", "2i", 0.4574, 0.4092, 0.156], ["C", "2i", 0.4675, 0.3794, 0.3792], ["N", "2i", 0.0724, 0.4111, 0.734], ["N", "2i", 0.1425, 0.2572, 0.4469], ["N", "2i", 0.2349, 0.9285, 0.7155], ["N", "2i", 0.3683, 0.3533, 0.2836], ["H", "2i", 0.0183, 0.8954, 0.394], ["H", "2i", 0.0551, 0.2413, 0.2745], ["H", "2i", 0.1658, 0.86, 0.5229], ["H", "2i", 0.1421, 0.6969, 0.4422], ["H", "2i", 0.3346, 0.3136, 0.5765], ["H", "2i", 0.4604, 0.5475, 0.1316], ["H", "2i", 0.37, 0.5637, 0.6362], ["H", "2i", 0.3761, 0.6387, 0.8591], ["H", "2i", 0.3521, 0.3601, 0.1017], ["S", "2i", 0.0121, 0.7119, 0.0112], ["S", "2i", 0.4257, 0.904, 0.2094]], "relaxed_in": "r²SCAN+rVV10", "starting_structure": "a measured one from the Crystallography Open Database"}, "ground_state": {"method": "r²SCAN+rVV10", "program": "our DFT code", "energy_above_hull_meV_per_atom": 226, "magnetic_order": "none"}, "notes_on_the_results": {"notes": ["What a shell has below the lowest energy that is counted, as in the 2s bands of N, O and F, is left out, so its count can be short. That limit may run through a band here, so the marks and centres of H 1s may depend on it.", "The rest of the states lies in shells that aren't named, such as most elements' outer s, or in no orbital, as between the atoms. At the conduction-band bottom it is so large that the named shells are a poor description. Most metals' empty p shells aren't projected on, so their neighbours' counts and shares take in part of that weight."]}, "run_times": {"this_property": ["Our DFT code, r²SCAN+rVV10 single point with density of states (46 atoms, 48 k-points, 315-point k-mesh for the density of states): 1.7 min on 16 vCPUs (AMD EPYC)."]}}